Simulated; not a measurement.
{"formula": "MgZn7Se8", "space_group": "F-43m", "property": "point defect", "of": {"defect": "Mg on Zn's site", "site": ["Zn", "4b", 0.5, 0.5, 0.5]}, "method": {"name": "DD-RSH-CAM supercell at one k-point, with the atoms relaxed from where r²SCAN left them after a search in PBEsol, and corrected for its size, with r²SCAN's changes of energy in a larger supercell of 128 atoms", "program": "VASP 6.6.1, with our DFT code for the band gap and the permittivities, and pydefect 0.10.1 for the correction", "known_error": "This sort of defect wasn't checked systematically, but donors' levels deeper than 0.1 eV were 0.4 eV from measured ones on average, and anion vacancies' 0.2 eV; those tests had no larger supercell and no relaxation in the hybrid."}, "notes": ["An electron that might trap itself beside it wasn't sought. Only the nearest neighbours are listed, so longer bonds may be left out. An element's sites are numbered in the order in which the structure lists them.", "The remaining notes are on the crystal's structure and ground state.", "The gap in r²SCAN is typically 20 to 30% too narrow, by our tests."], "structure": {"cell": {"a": 11.402}, "sites": [["Mg", "4a", 0, 0, 0], ["Zn", "4b", 0.5, 0.5, 0.5], ["Zn", "24g", 0, 0.25, 0.25], ["Se", "16e", 0.128, 0.128, 0.128], ["Se", "16e", 0.6251, 0.6251, 0.6251]], "relaxed_in": "r²SCAN", "starting_structure": "an ordered model of a disordered alloy, made by putting other elements into a structure from the Materials Project or the Crystallography Open Database and relaxing it with the learned potential PET-OMat"}, "values": {"host_band_gap_eV": 3.17, "stable_charges": [0], "transition_levels": []}, "ground_state": {"method": "r²SCAN", "program": "our DFT code", "energy_above_hull_meV_per_atom": 9, "magnetic_order": "none"}, "notes_on_the_results": {"notes": ["Charges from +2 to −2 were calculated, in a supercell of 64 atoms whose images lie 11.4 Å apart. There, at one mean-value k-point, away from Γ, VASP relaxed 30 defect structures with PBEsol, and then, with r²SCAN, the best at each charge that the defect held. A relaxation stops, often at its first step in the second functional, once it is predicted to gain under 4 meV more in the first or 8 meV in the second, and that gain is counted. One that runs out of steps may have up to 50 meV left. The size correction (after Kumagai and Oba) uses a static permittivity of 9.1. Each of two sites of Zn had its own search through the charges. The numbers here are for the site Zn1, on which the defect costs least in r²SCAN, to within 0.1 eV, in mid-gap.", "VASP then relaxed the perfect cell and two of the defect's structures in DD-RSH-CAM, on the same lattice. The perfect cell's atoms moved by up to 0.01 Å, which gained 0.02 eV, and the defect's structures were given the same moves beforehand. The valence-band top is the perfect cell's highest level, moved by r²SCAN's step from its k-point to the true top, and the gap of 3.2 eV is DD-RSH-CAM's by our DFT code. DD-RSH-CAM's share of exact exchange falls from 100% at short range to 16% at long range, which is the inverse of the crystal's electronic permittivity, and is half way between at 0.4 Å.", "With r²SCAN, VASP also relaxed the states that are stable or nearly so in a larger supercell, of 128 atoms whose images lie 16.1 Å apart, and corrected them likewise. That changed their energies by +0.02 eV at 0. DD-RSH-CAM wasn't run in that cell, and its energies at those charges are given the same changes.", "The defect is neutral at every Fermi level, with no level found in the gap. No positive state was found to be stable in the gap (though the crossing (+2/0) lies only 0.30 eV inside the valence band). No negative state was found to be stable in the gap.", "Counting from the valence-band top, the study from r²SCAN's energies, in HSE06's gap of 2.5 eV, has no level in the gap.", "At a charge of 0, it has 4 Se at 2.53 Å, where Zn had 4 Se at 2.47 Å.", "At a charge of +2 it can rearrange, but the best such structure that was found misses being stable by 0.61 eV where it comes nearest: it has 4 Se at 2.43 to 2.56 Å, where Zn had 4 Se at 2.47 Å, and lies 0.5 Å off the site, and 2 Se atoms have moved 0.9 Å off their sites.", "The defect's own relaxation in DD-RSH-CAM gained 0.18 eV at +2 and 0.04 eV at 0.", "The levels on the other site are only for information, and are from r²SCAN's energies in the first supercell, counted from HSE06's valence-band top. On Zn2 it costs 0.02 eV more in mid-gap, and has no level in the gap."]}, "run_times": {"this_property": ["Our DFT code, r²SCAN DFPT permittivity and Born charges with their ground state (16 atoms, 4×4×4 k-mesh, further k-points of its own for the field's response): 29 s on 16 vCPUs (AMD EPYC).", "Our DFT code, RPA@r²SCAN dielectric matrix at one q-point with its ground state (16 atoms, 1 k-point, 1,546 empty bands, 150 eV screening cutoff): 25 s on 16 vCPUs (AMD EPYC).", "Our DFT code, DD-RSH-CAM single point (16 atoms, 3×3×3 k-mesh): 38 s on 16 vCPUs (AMD EPYC).", "Our DFT code, DD-RSH-CAM's screened stand-in single point with band energies (16 atoms, 3×3×3 k-mesh, bands at 1 k-point): 72 s on 16 vCPUs (AMD EPYC).", "Our DFT code, r²SCAN single point (16 atoms, 3×3×3 k-mesh): 11 s on 4 vCPUs (AMD EPYC).", "Our DFT code, HSE06 single point with band energies (16 atoms, 3×3×3 k-mesh, bands at 1 k-point): 47 s on 16 vCPUs (AMD EPYC).", "Our DFT code, r²SCAN single point with band energies (16 atoms, 4×4×4 k-mesh, bands at 4 k-points): 15 s on 4 vCPUs (AMD EPYC).", "Our DFT code, r²SCAN DFPT Γ-point phonons, permittivity and Born charges with their ground state (16 atoms, 4×4×4 k-mesh, further k-points of its own for the field's response): 81 s on 16 vCPUs (AMD EPYC).", "pydefect, finite-size charge corrections, 31 runs: 2 to 4 s each on 4 vCPUs (AMD EPYC), summing to 80 s.", "Its runs, timed or not, include those on the perfect crystal, and the semilocal search for the defect's structures."]}}